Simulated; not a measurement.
{"formula": "Fr5Br4Cl", "space_group": "Immm", "property": "refractive index and optical absorption", "method": {"name": "r²SCAN+rVV10 by independent particles, moved to HSE06's gap, without excitons, local fields, phonons or spin–orbit coupling", "program": "dft", "known_error": "In our tests on 54 crystals with direct gaps over 1.2 eV, it missed the refractive index measured below the gap by 3% on average, while Abbe numbers were about a quarter too high, and absorption near the edge was often only half the measured."}, "notes": ["The onsets rest on HSE06's gap, which is too narrow in such halides, and leave out excitons, which lower a real edge and so take back part of that error. In our tests on five, that gap lay from 1.5 eV under the measured edge of absorption to 0.3 above it.", "The remaining notes are on the crystal's structure and ground state.", "Nearly all the compounds of Fr from which the hull is built are copies of like elements' compounds, so a missing competing phase is likelier than usual.", "The gap of a halide in r²SCAN+rVV10 is typically 25 to 35% too narrow, by our tests.", "With spin–orbit coupling a gap in r²SCAN+rVV10 is usually too narrow, so it needn't be nearer the real one than the gap without."], "caution": "Some of these results are doubtful; see the notes after them.", "values": {"refractive_index_at_long_wavelengths": 1.65, "electronic_permittivity": 2.71, "refractive_index_at_589_nm": 1.67, "birefringence_at_long_wavelengths": 0.001, "birefringence_at_589_nm": 0.001, "abbe_number": 38, "onset_of_direct_absorption_at_1_per_μm_eV": 5.15, "onset_above_band_gap_eV": 0.14, "onset_of_direct_absorption_at_10_per_μm_eV": 6.01, "direct_absorption_at_589_nm_per_μm": 0, "efficiency_of_an_ideal_solar_cell_0.5_μm_thick_by_direct_absorption_percent": 0.0}, "structure": {"cell": {"a": 5.161, "b": 7.314, "c": 25.858}, "sites": [["Fr", "2a", 0, 0, 0], ["Fr", "4i", 0, 0, 0.2018], ["Fr", "4i", 0, 0, 0.4056], ["Br", "4j", 0.5, 0, 0.1004], ["Br", "4j", 0.5, 0, 0.3035], ["Cl", "2d", 0.5, 0, 0.5]], "relaxed_in": "r²SCAN+rVV10", "starting_structure": "a guess, made by putting other elements into another crystal's structure, with its cell estimated from like compounds, by learned potentials and a fit to DFT's volumes"}, "ground_state": {"method": "r²SCAN+rVV10", "program": "dft", "energy_above_hull_meV_per_atom": 56, "magnetic_order": "none"}, "notes_on_the_results": {"notes": ["Every transition is moved up by 0.68 eV, which makes the least direct gap 5.01 eV, as in HSE06. That is also its band gap.", "The transition across r²SCAN+rVV10's least direct gap, at Γ, is forbidden or nearly so: its Kane energy 2|p|²/m is under 0.01 eV. The first transition at that point whose mean Kane energy is 1 eV or more lies 0.11 eV higher.", "The polarisations' onsets lie close together: their spread, from where one reaches 1 per μm to where all do, is 0.06 eV.", "Up to 12 eV, the mean ε₂, smoothed by 0.1 eV, has peaks of 2.6 at 7.9 eV and 3.7 at 9.7 eV.", "Spin–orbit coupling, which is left out, narrows the least direct gap by 0.11 eV, and may move the onsets by as much."]}, "run_times": {"this_property": ["HSE06 single point with band energies (10 atoms, 15 k-points, bands at 7 k-points): 14 s on 32 vCPUs (Intel Xeon).", "r²SCAN+rVV10 single point with independent-particle optics, 2 runs (10 atoms, 40 k-points): 59 s (1 k-point for the optics, 35 empty bands) and 9.5 min (80 empty bands, k·p interpolation between the k-points) on 4 vCPUs (Intel Xeon).", "Together these used 49 vCPU-minutes."]}}